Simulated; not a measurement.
{"material": "amorphous Ge₄₀Si₂₈Se₃₂", "family": "selector and phase-change alloys", "design": {"base": "Se", "second": "Si", "second_percent": 28, "third": "Ge", "third_percent": 40, "fourth": null, "fourth_percent": 0}, "nominal_atomic_percent": {"Ge": 40.0, "Se": 32.0, "Si": 28.0}, "method": "One cell of this glass, which learned potentials quenched from the melt and DFT then relaxed. One cell's values scatter about the glass's. The melts were cooled under a load, which was chosen to bring six trial glasses near their measured densities. So fast a quench leaves more disorder than a real glass has, and the composition may really crystallise or unmix. VASP then calculated the cells in r²SCAN+rVV10 at one k-point, without spin. A cell counts as relaxed if no force is over 0.15 eV/Å. A learned potential proposes how the ions follow a strain or a field, and directions in which it slides are pinned. That can leave one cell's modulus a fifth too high. The moduli are Voigt's averages, an upper bound. Neighbours are counted within 0.4 Å of the sum of their covalent radii but not across four-membered rings, and their means are over the atoms. The mean bond length averages each kind of bond's median. The formation energy is from the elements' crystals and molecules, whose runs had their own cutoff and k-meshes, with no correction. The electrons' responses are plain r²SCAN's. The spectrum is of independent electrons on a finer mesh, with the empty bands raised by HSE06's shift. Tauc's line is fitted where α is 100,000 to 400,000 per cm. The index is at 1550 nm, from that spectrum alone. The index leaves out the defects' absorption, below the Tauc gap or under 0.25 eV in r²SCAN. A nearly gapless cell's index can be a fifth from the others'.", "check_against_measurements": {"summary": "Against measurements on chalcogenide films and glasses, this method's mean error, and its root-mean-square error in a change, were: density 3% low and 4% (32 cases, and 1 with no value); Young's modulus 14% low and 20% (32 cases); index 7% high and 11% (18 cases); dielectric constant κ 4% high and 24% (8 cases, and 2 with no value); Tauc gap 22% low and 29% (27 cases). Over amorphous materials of all sorts, they were 1% high and 2% for 50 bond lengths, and 1% high and 13% for 53 coordination numbers. Between like materials the Tauc gap did no better than predicting no change. There were too few cases to judge dielectric constant κ. No formation energy or thermal conductivity was compared.", "properties": {"density": {"bar": "met", "least_change_taken_as_resolved": "10%"}, "Young's modulus": {"bar": "missed, with an error in a change of 20%, against a bar of 13% and 44% for predicting no change", "least_change_taken_as_resolved": "22%"}, "refractive index": {"bar": "missed, with an error in a change of 11%, against a bar of 3.5% and 22% for predicting no change", "least_change_taken_as_resolved": "13%"}, "mean bond length": {"bar": "missed, with an error in a change of 2.7% among films, against a bar of 2% and 22% for predicting no change", "least_change_taken_as_resolved": "4%"}, "mean coordination number": {"bar": "missed, with an error in a change of 13% (15% among films), against a bar of 10% and 69% for predicting no change", "least_change_taken_as_resolved": "17%"}}, "failed": {"Tauc gap, between like materials": "an error in a change of 29%, against a bar of 9% and 24% for predicting no change"}}, "atoms_in_the_cell": {"Ge": 40, "Se": 32, "Si": 28}, "density_g_per_cm3": 4.168, "youngs_modulus_gpa": 55.096, "mean_coordination": 3.38, "mean_bond_length_angstrom": 2.403, "formation_energy_ev_per_atom": -0.04, "bulk_modulus_gpa": 36.859, "shear_modulus_gpa": 22.023, "failures": [], "structure_from_the_learned_potential": {"cubic_cell_side_angstrom": 13.525, "positions_angstrom": {"Ge": [[1.784, 8.242, 8.557], [3.579, 11.486, 9.716], [1.772, 10.631, 5.835], [2.667, 9.25, 3.973], [0.758, 4.474, 1.211], [0.474, 0.123, 10.929], [0.756, 7.246, 6.504], [1.284, 8.2, 2.259], [12.351, 1.855, 7.841], [11.806, 1.122, 10.221], [2.215, 5.939, 4.918], [6.878, 6.941, 12.257], [8.562, 9.66, 9.633], [1.81, 10.549, 13.123], [3.788, 4.353, 9.422], [4.207, 3.741, 11.778], [4.81, 5.766, 12.99], [3.341, 6.761, 9.716], [0.217, 9.819, 9.738], [8.58, 3.227, 11.572], [4.166, 7.545, 4.922], [11.029, 13.153, 5.323], [1.842, 3.4, 12.725], [5.764, 11.13, 2.433], [5.337, 10.514, 11.361], [6.291, 2.448, 12.198], [5.538, 8.918, 1.368], [6.516, 1.53, 0.908], [13.114, 9.432, 6.107], [3.455, 11.398, 3.183], [7.758, 6.306, 4.131], [8.687, 12.87, 4.165], [4.435, 5.442, 1.88], [6.576, 8.599, 10.441], [11.167, 2.847, 11.97], [11.961, 10.099, 8.107], [10.432, 11.883, 7.446], [10.104, 13.036, 9.607], [5.494, 3.518, 7.738], [5.33, 7.645, 8.643]], "Se": [[11.247, 7.303, 10.693], [2.826, 12.662, 5.076], [9.308, 6.467, 2.348], [11.573, 9.455, 4.341], [0.477, 0.183, 7.253], [6.626, 0.659, 4.352], [8.478, 2.681, 1.719], [8.797, 5.577, 11.974], [4.944, 2.955, 2.412], [10.468, 1.764, 6.392], [12.104, 5.259, 0.519], [3.137, 0.294, 0.401], [11.771, 3.881, 3.955], [6.917, 12.977, 7.66], [11.683, 8.765, 1.059], [3.95, 2.701, 6.042], [11.138, 10.913, 12.375], [6.474, 0.311, 11.018], [7.548, 10.517, 4.101], [7.618, 4.103, 5.099], [13.452, 12.568, 2.24], [6.767, 5.961, 7.768], [3.855, 0.208, 8.887], [10.06, 7.043, 7.023], [9.154, 12.422, 1.838], [8.292, 2.934, 9.132], [12.791, 5.671, 7.492], [11.041, 0.989, 0.08], [7.635, 8.699, 0.235], [1.09, 6.889, 12.421], [0.396, 4.036, 10.918], [1.509, 2.059, 3.947]], "Si": [[7.061, 2.722, 3.445], [2.115, 5.99, 2.483], [11.49, 5.772, 2.687], [8.191, 11.028, 7.715], [0.355, 3.691, 7.347], [1.698, 3.271, 9.183], [1.927, 3.62, 5.581], [7.043, 9.632, 6.231], [2.003, 12.089, 1.38], [12.373, 9.125, 11.513], [13.053, 1.026, 1.114], [9.302, 11.364, 11.114], [3.932, 9.409, 12.997], [4.868, 8.967, 6.752], [5.669, 7.083, 3.105], [1.214, 1.134, 12.975], [1.467, 11.468, 10.902], [1.714, 0.914, 9.065], [7.054, 12.62, 0.997], [10.435, 8.422, 8.857], [3.1, 10.079, 7.751], [3.299, 7.356, 12.054], [12.547, 7.886, 2.989], [7.204, 11.885, 12.247], [0.196, 8.776, 13.473], [8.086, 0.674, 9.243], [7.945, 7.411, 6.303], [13.359, 2.834, 2.632]]}}, "structure_relaxed_by_dft": {"cubic_cell_side_angstrom": 13.532, "positions_angstrom": {"Ge": [[1.793, 8.267, 8.574], [3.601, 11.503, 9.731], [1.764, 10.669, 5.831], [2.631, 9.292, 3.963], [0.742, 4.485, 1.244], [0.439, 0.084, 10.962], [0.813, 7.284, 6.511], [1.21, 8.201, 2.27], [12.362, 1.84, 7.766], [11.836, 1.141, 10.155], [2.267, 5.952, 4.938], [6.931, 6.904, 12.226], [8.57, 9.658, 9.616], [1.807, 10.53, 13.136], [3.683, 4.365, 9.445], [4.15, 3.727, 11.791], [4.84, 5.761, 12.975], [3.333, 6.793, 9.753], [0.217, 9.797, 9.766], [8.624, 3.17, 11.578], [4.164, 7.611, 4.9], [11.095, 13.112, 5.347], [1.816, 3.422, 12.761], [5.814, 11.119, 2.411], [5.363, 10.497, 11.371], [6.283, 2.503, 12.169], [5.596, 8.913, 1.337], [6.502, 1.576, 0.872], [13.117, 9.432, 6.116], [3.5, 11.404, 3.149], [7.777, 6.341, 4.122], [8.75, 12.831, 4.167], [4.458, 5.444, 1.843], [6.586, 8.577, 10.414], [11.25, 2.932, 11.813], [11.979, 10.095, 8.125], [10.457, 11.887, 7.466], [10.083, 13.069, 9.607], [5.431, 3.493, 7.791], [5.302, 7.658, 8.624]], "Se": [[11.181, 7.337, 10.785], [2.959, 12.65, 5.09], [9.237, 6.36, 2.266], [11.449, 9.35, 4.468], [0.519, 0.177, 7.238], [6.693, 0.639, 4.387], [8.502, 2.655, 1.724], [8.845, 5.502, 12.108], [4.976, 2.875, 2.463], [10.447, 1.726, 6.353], [12.122, 5.303, 0.491], [3.175, 0.331, 0.37], [11.672, 3.822, 3.911], [6.891, 12.946, 7.663], [11.619, 8.813, 1.128], [3.979, 2.735, 6.0], [11.193, 10.966, 12.36], [6.477, 0.317, 11.011], [7.614, 10.465, 4.057], [7.657, 4.11, 5.106], [13.494, 12.574, 2.237], [6.695, 5.946, 7.721], [3.851, 0.272, 8.962], [10.002, 6.925, 7.14], [9.191, 12.487, 1.8], [8.221, 2.95, 9.112], [12.814, 5.715, 7.505], [11.125, 1.093, 13.506], [7.69, 8.717, 0.171], [1.102, 6.967, 12.424], [0.291, 4.035, 11.002], [1.439, 2.037, 3.997]], "Si": [[7.106, 2.703, 3.464], [2.131, 5.992, 2.502], [11.433, 5.737, 2.654], [8.213, 11.046, 7.695], [0.337, 3.71, 7.329], [1.596, 3.26, 9.224], [1.937, 3.637, 5.592], [7.061, 9.639, 6.226], [2.049, 12.119, 1.346], [12.4, 9.109, 11.565], [13.091, 1.04, 1.116], [9.334, 11.362, 11.113], [3.956, 9.408, 13.036], [4.872, 9.017, 6.728], [5.669, 7.098, 3.095], [1.219, 1.145, 12.981], [1.486, 11.457, 10.912], [1.694, 0.915, 9.124], [7.068, 12.646, 0.991], [10.457, 8.404, 8.883], [3.114, 10.122, 7.754], [3.318, 7.37, 12.096], [12.456, 7.852, 3.026], [7.214, 11.911, 12.231], [0.158, 8.823, 0.014], [8.061, 0.689, 9.231], [7.946, 7.413, 6.327], [13.34, 2.831, 2.647]]}}, "run_times": ["melt and quench on a learned NEP in LAMMPS, and an anneal on PET-MAD-S 1.6, 6 runs (100 atoms): 973 to 1,011 s each on 4 vCPUs (Intel Xeon).", "r²SCAN+rVV10 relaxation in VASP, 6 runs (100 atoms): 304 to 685 s each on 16 vCPUs (AMD EPYC, Intel Xeon).", "r²SCAN response to a field in VASP, 4 runs (100 atoms): 1,346 to 2,437 s each on 16 vCPUs (AMD EPYC, Intel Xeon).", "r²SCAN+rVV10 force constants in VASP, 4 runs (100 atoms): 460 to 1,010 s each on 16 vCPUs (AMD EPYC, Intel Xeon).", "r²SCAN+rVV10 elastic constants in VASP, 6 runs (100 atoms): 604 to 1,267 s each on 16 vCPUs (AMD EPYC).", "HSE06 levels in VASP, 4 runs (100 atoms): 100 to 171 s each on 16 vCPUs (AMD EPYC, Intel Xeon).", "r²SCAN optical spectrum in VASP, 4 runs (100 atoms): 321 to 481 s each on 16 vCPUs (AMD EPYC, Intel Xeon)."]}